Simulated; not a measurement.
{"formula": "(O2)Mn2F9", "space_group": "C2/c", "property": "effective masses", "method": {"name": "r²SCAN+U+rVV10 without spin–orbit coupling or phonons, as the bare bands' conductivity masses, averaged over each edge's carriers at 300 K", "program": "The DFT code and BoltzTraP2 26.3.1"}, "notes": ["A carrier's mass is the harmonic mean over directions.", "The distance to the next band is the least at one k-point, among the states within 0.1 eV of the edge.", "The moments are held in their order, which a real crystal may have lost at 300 K. Another order, even of nearly the same energy, can halve or double a heavy mass.", "Values are capped at 50 mₑ. A heavier mass is only rough, and the interpolation's noise can make it far too light.", "These masses can depend strongly on the U, and with the same U two codes differed by a quarter in one of our tests. Real carriers in such a crystal may hop as small polarons, which are left out.", "The remaining notes are on the crystal's structure and ground state.", "In our tests on five chlorides and bromides, the gap in r²SCAN with a U was up to 1.5 eV too narrow. We have tested no fluoride, whose gap may be several eV too narrow.", "r²SCAN+U+rVV10 can choose the wrong magnetic order, or give one to a crystal that really has none."], "caution": "Some of these results are doubtful; see the notes after them.", "structure": {"cell": {"a": 17.18, "b": 8.198, "c": 9.107, "beta": 101.59}, "sites": [["Mn", "8f", 0.0739, 0.244, 0.0549], ["Mn", "8f", 0.1261, 0.3668, 0.4361], ["O", "8f", 0.1899, 0.0526, 0.7168], ["O", "8f", 0.1946, 0.1248, 0.8244], ["F", "8f", 0.0382, 0.246, 0.4785], ["F", "8f", 0.0647, 0.4419, 0.9476], ["F", "8f", 0.0707, 0.1411, 0.8857], ["F", "8f", 0.072, 0.0613, 0.1547], ["F", "8f", 0.0738, 0.3668, 0.2296], ["F", "8f", 0.1643, 0.3766, 0.6269], ["F", "8f", 0.1731, 0.1846, 0.4134], ["F", "8f", 0.1773, 0.2508, 0.0914], ["F", "8f", 0.2023, 0.4875, 0.3938]], "relaxed_in": "r²SCAN+U+rVV10 (U = 1.7 eV on Mn)", "starting_structure": "a calculated one from the Materials Project"}, "values": {"electron_mass_mₑ": "over 50", "electron_masses_by_direction_mₑ": {"along c": "over 50", "along b": "over 50", "normal to the bc plane": "over 50"}, "electron_density_of_states_mass_mₑ": 22, "effective_density_of_conduction_states_at_300_K_per_cm3": 2.6e+21, "distance_to_the_next_conduction_band_of_its_spin_eV": 0.0, "hole_mass_mₑ": "over 50", "hole_masses_by_direction_mₑ": {"along c": 41, "along b": 50, "normal to the bc plane": "over 50"}, "hole_density_of_states_mass_mₑ": 16, "effective_density_of_valence_states_at_300_K_per_cm3": 1.6e+21, "distance_to_the_next_valence_band_of_its_spin_eV": 0.0}, "ground_state": {"method": "r²SCAN+U+rVV10", "program": "dft", "energy_above_hull_meV_per_atom": 0, "magnetic_order": "antiferromagnetic"}, "notes_on_the_results": {"notes": ["Electrons: 93 mₑ along c, 110 along b and 29000 normal to the bc plane, with a harmonic mean of 150. Their density-of-states mass, with all bands and valleys, is 21.9 mₑ. At the edge's own wavevector, the next band of its spin lies 0.02 eV higher. Among the states within 0.1 eV of the edge, that vertical distance falls to zero.", "Holes: 41.1 mₑ along c, 49.9 along b and 43000 normal to the bc plane, with a harmonic mean of 68. Their density-of-states mass, with all bands and valleys, is 15.8 mₑ. At the edge's own wavevector, the next band of its spin lies 0.05 eV lower. Among the states within 0.1 eV of the edge, that vertical distance falls to zero.", "The gap of these bands, 1.10 eV, is well under HSE06's, 2.55, but HSE06 can overstate the gaps of such compounds, so either may be the nearer.", "The magnetic cell is twice as large as the crystal's primitive cell. That folds the bands, so the next band can be the same one, brought from another wavevector.", "The interpolation failed our checks on a uniform k-mesh of 48 points, so these masses are from one of 320, with any finer points near the band edges."], "on_the_method": {"known_error": "We have no test on magnets or on bands as narrow as its electrons' and holes', whose masses depend strongly on the functional and the U, and whose real carriers often hop as small polarons."}}, "run_times": {"this_property": ["r²SCAN+U+rVV10 single point with band energies, 41 runs (104 atoms, 36 k-points, spin-polarised): from 79 s (bands at 1 k-point) to 6.8 min (bands at 97 k-points) on 16 vCPUs (AMD EPYC), summing to 3.3 h.", "BoltzTraP2, band interpolation and Boltzmann transport, 2 runs (104 atoms, 56 bands): 5 s (29 irreducible k-points) and 5 s (110 irreducible k-points) on 4 vCPUs (AMD EPYC).", "BoltzTraP2, band interpolation and Boltzmann transport (104 atoms, 56 bands, 1,117 irreducible k-points): 2.6 min on 32 vCPUs (AMD EPYC).", "Together these used 54 vCPU-hours."]}}